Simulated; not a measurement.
{"formula": "BaPt2Ge", "space_group": "Pnma", "property": "optical response and colour of a metal", "method": {"name": "r²SCAN", "program": "dft", "known_error": "In our tests on 21 metals, its reflectance near 633 nm missed the measured one by 4 percentage points in the median, but by 19 to 28 in copper, TiN and AuAl₂, and in an earlier test by 38 in VN."}, "notes": ["The spectrum is that of independent particles, without local fields or spin–orbit coupling. The free electrons' damping isn't calculated, but taken as 0.1 eV. The transitions between bands are smeared by 0.1 eV, and their lifetimes, which would smooth peaks and dips, are left out.", "A reflectance is a flat surface's at normal incidence, and the colour is that of its mirror reflection in daylight. They and ε are means over polarisations. The film is free-standing and has that mean ε, and the sunlight is AM1.5G. The sphere is far smaller than the wavelength, and a value for a range is a mean over photon energy.", "The lowest plasmon is taken as the first energy at which ε₁ rises through zero with an ε₂ under 2, or under 5 if that zero is sharp. The strongest peak of energy loss can lie far higher. Over 8 eV ε₁ often grazes zero, so the plasmon can be many eV wide, and another zero could have counted. Its energy hasn't been tested against measurement."], "structure": {"cell": {"a": 7.441, "b": 4.457, "c": 11.062}, "sites": [["Ba", "4c", 0.1415, 0.25, 0.1242], ["Pt", "4c", 0.1616, 0.25, 0.4244], ["Pt", "4c", 0.1674, 0.25, 0.8002], ["Ge", "4c", 0.4794, 0.25, 0.8828]], "relaxed_in": "r²SCAN", "starting_structure": "a calculated one from the Open Quantum Materials Database"}, "values": {"unscreened_plasma_energy_of_free_electrons_eV": 2.59, "least_unscreened_plasma_energy_over_polarisations_eV": 1.89, "polarisation_of_plasmon_and_onset": "along b", "lowest_plasmon_eV": 12.01, "interband_onset_eV": null, "reflectance_percent": {"450 nm": 46, "550 nm": 53, "633 nm": 57, "650 nm": 56}, "permittivity_at_633_nm": {"ε1": -0.38, "ε2": 23}, "interband_ε2": {"0.5 eV": 18, "0.75 eV": 34, "1 eV": 36, "1.25 eV": 24, "1.5 eV": 24, "2 eV": 22, "3 eV": 12, "5 eV": 5.5}, "plasmonic_quality_−ε1/ε2_at_633_nm": 0.02, "colour_CIELAB": {"L*": 78, "a*": 1, "b*": 7, "C*": 7}, "sunlight_absorbed_by_an_opaque_piece_percent": 46, "daylight_through_a_10_nm_film_percent": 26, "width_of_hyperbolic_range_eV": 0.0, "absorption_of_a_small_sphere_in_water_um2_per_um3": {"400 to 700 nm": 18, "700 to 1350 nm": 4.6}, "mean_interband_ε2_from_800_to_2500_nm": 28}, "ground_state": {"method": "r²SCAN", "program": "dft", "energy_above_hull_meV_per_atom": 10, "magnetic_order": "none"}, "notes_on_the_results": {"notes": ["The free electrons' plasma energy is 2.59 eV (1.9 along a, 3.4 along b and 2.2 along c). The plasmon is given for light polarised along b, where the crystal conducts best. That polarisation's ε₁ first rises through zero at 0.47 eV, but with an ε₂ of 27 that is too damped to count as a plasmon. The lowest zero that is sharp, or has little loss, is the plasmon at 12.01 eV.", "Up to 8 eV, the mean ε₂ of the transitions between bands has a local peak of 39 at 0.9 eV. For light polarised along b, the ε₂ of the transitions between bands is already over 1 at 0.3 eV, the lowest energy that is looked at, so no onset is given. A clear window, in which it stays under 1 just above the plasmon, is looked for only where the plasmon lies under 5 eV.", "At 633 nm, by axis, ε is 4.4 + 25i along a, −4.1 + 17i along b and −1.5 + 26i along c. Depending on the polarisation, it reflects 55% along a, 56% along b and 59% along c, a contrast of 4 points.", "The absorption of a small sphere of it in water has no strong, clear peak between 0.5 and 5 eV, but rises to 69 μm² per μm³ by 5 eV. The sphere's plasmon needs ε₁ near −3.5 and a small ε₂.", "From 4.42 eV to 5.69 eV, ε₁ is negative for one polarisation and positive for another, and that is the widest of several such stretches. But to count as hyperbolic it has to be larger in size than ε₂ in both, and no such range is 0.05 eV wide. Within that stretch it comes nearest at 4.95 eV, where ε is −0.90 + 5.9i along a, −0.20 + 5.5i along b and 0.85 + 5.5i along c."]}, "run_times": {"this_property": ["r²SCAN single point with independent-particle optics (16 atoms, 168 k-points, 84-point k-mesh for the optics, 285 bands, k·p interpolation between the k-points): 1.9 min on 16 vCPUs (Intel Xeon)."]}}